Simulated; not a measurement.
{"material": "amorphous SiO₂/largely crystalline HfO₂ with an oxide layer of 50% Lu and 50% Mg", "family": "dipole layers between amorphous silica and largely crystalline hafnia", "design": {"dopant": "Mg", "codopant": "Lu", "share": 50}, "added_cations_1e14_per_cm2": {"Lu": 3.63, "Mg": 3.63}, "method": "Learned potentials made this structure. NEP89 quenched the two films, and PET-MAD relaxed them, and then, with every mass set to 25 u, melted the middle of the stack at 5000 K, held it at 3200 K for 4.5 ps, cooled it to 1400 K in 9 ps and then to 100 K, and relaxed it. r²SCAN at 500 eV (PAW, Γ point, dipole correction) then relaxed it for up to 12 steps, towards 0.12 eV/Å. Atoms tagged 0 stayed where the potentials put them, and those tagged 2 moved as one body. The undoped stacks' and crystalline oxides' values were calculated beforehand in the DFT code, with the same PAW files. A threshold shift is the vacuum step of a blank, which is the same stack with a layer of HfO₂, less this stack's.", "check_against_measurements": "This method missed its check: for six elements, differences between mean shifts were 0.32 V off, where 0.25 was allowed and predicting no change gives 0.44. That supports a large change's direction, and not its size. The other quantities are unchecked. No measured shift was compared for Lu.", "limits": "There is no silicon channel, gate metal or fixed charge, and the layer was put at the interface by hand. The potentials have no explicit long-range electrostatics. PET-MAD's energies favour large dipoles more than r²SCAN's do, so it probably exaggerates differences between layers. The slab's free faces can set its gap. The melt's height is fixed by an assumed volume for each oxide, which the added thickness mostly repeats.", "note": "This is one small glass. Its step scatters from glass to glass by 0.6 to 1.2 V, depending on the layer, so only the mean of many is a prediction. A state's shares are as the DFT code divides it among the atoms, and another division would give other shares.", "zero_of_the_shifts": "The blank only adds HfO₂ to HfO₂, which should shift nothing, yet its vacuum step lies 0.26 ± 0.05 V from that of the stack with no layer, for an unknown cause. So the zero of these shifts is unsure by about that much, and those from the blank were mostly more negative than the measured ones.", "threshold_shift_of_all_cells_V": {"mean": -0.289, "standard_error": 0.077, "cells": 128, "mean_from_the_stack_with_no_layer": -0.025}, "r2SCAN": {"vacuum_step_hafnia_less_silica_eV": -0.92, "slab_gap_eV": 3.908, "highest_filled_state_shares": {"O": 0.95, "Si": 0.0, "Hf": 0.05, "Mg": 0.0, "Lu": 0.0}, "lowest_empty_state_shares": {"O": 0.42, "Si": 0.01, "Hf": 0.55, "Mg": 0.0, "Lu": 0.01}, "threshold_shift_V": -0.03, "largest_force_left_eV_per_angstrom": 0.178, "dopants": {"Lu": {"effective_coordination_number": 5.03, "oxygen_bond_angstrom": 2.204, "share_of_its_oxygens_on_Si": 0.53, "share_of_its_oxygens_on_Hf": 0.58}, "Mg": {"effective_coordination_number": 4.2, "oxygen_bond_angstrom": 2.035, "share_of_its_oxygens_on_Si": 0.93, "share_of_its_oxygens_on_Hf": 0.13}}, "Si_O_Si_bridges": 39, "oxygens_on_one_Si": 18, "O_O_bonds": 0}, "structure_from_the_learned_potentials": {"cell_angstrom": [10.5, 10.5, 28.0], "elements": "O O O O Si O O Si O O O Si O O Si O O Si O O O O O O O O O O Si O Si O Si O O Si O Si O O O O Si O Si O O Si O O Si Si Si O O Si O O O O O Si Si O Si Si O Si Si Si O O O O O O O O O O Hf Hf Hf Hf Hf O Hf O O Hf Hf O O O O O O O O Hf O O O Hf Hf O Hf O O Hf Hf O Hf O O Hf O O O O O O Hf O O Hf Hf Hf O O Hf Hf Hf O Hf O O O O O O O O O Mg O Mg Mg Lu Lu O Mg O O O O Lu O Lu O O O", "tags": "010000101011000010001100101101100111011101101010101010001111111000110110212121212221211122121222221122121221111222212111122112112111222211111221111111111111111111", "positions_angstrom": [[1.927, 1.31, 7.482], [6.389, 6.914, 11.691], [3.949, 4.829, 5.711], [0.362, 1.265, 5.361], [1.901, 1.433, 5.849], [4.692, 8.739, 5.227], [3.718, 6.647, 11.249], [2.369, 4.428, 5.841], [10.015, 9.292, 11.482], [0.579, 6.617, 7.285], [6.336, 4.586, 13.074], [2.496, 5.81, 11.939], [9.398, 4.539, 7.062], [5.057, 4.369, 7.912], [8.849, 8.543, 5.907], [2.846, 0.21, 5.335], [8.824, 9.952, 17.294], [0.757, 1.27, 8.599], [10.086, 7.746, 5.185], [2.122, 8.178, 5.706], [6.764, 4.893, 16.719], [0.046, 4.066, 13.245], [7.41, 8.107, 5.274], [7.438, 3.297, 8.287], [5.4, 2.502, 9.746], [5.612, 6.641, 6.52], [5.052, 8.05, 9.557], [2.025, 9.019, 11.417], [5.364, 5.053, 6.481], [1.709, 3.882, 15.258], [3.503, 1.581, 13.17], [6.166, 9.104, 7.345], [8.04, 3.655, 6.81], [2.096, 2.395, 12.934], [10.169, 5.691, 9.218], [9.573, 7.427, 8.831], [9.86, 1.13, 7.794], [8.551, 8.627, 14.281], [3.956, 1.535, 11.558], [0.77, 2.611, 9.484], [2.357, 2.89, 5.287], [7.721, 9.413, 13.043], [4.969, 7.63, 11.13], [6.804, 4.389, 6.0], [0.998, 3.02, 14.044], [1.598, 4.3, 7.296], [3.243, 0.037, 13.621], [5.981, 8.136, 6.037], [6.499, 0.845, 11.613], [1.528, 5.65, 5.086], [5.264, 1.146, 10.578], [9.491, 1.085, 6.207], [6.082, 3.777, 9.049], [8.904, 10.156, 5.755], [3.611, 9.394, 7.533], [0.962, 7.053, 5.768], [1.962, 4.624, 10.989], [0.416, 8.225, 9.252], [8.414, 7.414, 9.893], [1.11, 0.133, 9.655], [6.348, 4.788, 10.271], [7.032, 0.428, 13.105], [4.515, 9.469, 13.646], [8.875, 8.168, 7.481], [4.966, 9.235, 8.424], [0.256, 5.11, 7.8], [4.864, 8.926, 12.147], [6.912, 5.309, 11.707], [3.306, 9.262, 5.933], [0.785, 9.269, 10.435], [5.066, 0.036, 9.438], [8.444, 2.309, 5.987], [2.438, 6.6, 22.852], [2.364, 5.313, 19.154], [2.434, 1.351, 22.855], [7.537, 1.444, 16.546], [5.936, 9.04, 22.91], [6.064, 10.173, 19.245], [4.183, 1.39, 20.9], [2.4, 10.239, 19.268], [9.436, 5.229, 21.38], [4.186, 2.644, 22.484], [0.687, 7.892, 22.482], [7.713, 0.933, 18.605], [7.685, 7.893, 22.482], [7.972, 1.532, 13.81], [0.508, 6.15, 18.703], [0.374, 1.124, 17.253], [7.685, 1.393, 20.9], [0.686, 2.642, 22.483], [0.327, 2.292, 18.915], [2.436, 9.041, 22.914], [9.304, 7.423, 13.515], [0.687, 4.114, 21.094], [0.682, 1.392, 20.898], [2.436, 3.792, 22.912], [9.434, 6.597, 22.852], [7.683, 6.642, 20.897], [1.068, 6.579, 12.206], [0.681, 9.786, 18.225], [5.934, 6.599, 22.852], [9.436, 3.788, 22.905], [2.385, 2.708, 18.791], [2.438, 10.479, 21.385], [8.453, 7.951, 17.338], [5.936, 1.35, 22.855], [5.936, 5.229, 21.381], [0.39, 4.012, 17.76], [9.447, 6.261, 16.763], [2.904, 7.566, 16.054], [4.427, 3.013, 19.171], [7.685, 9.366, 21.094], [5.936, 10.479, 21.384], [9.436, 9.037, 22.906], [5.936, 3.791, 22.909], [8.611, 4.388, 17.303], [4.184, 6.64, 20.895], [4.408, 0.132, 16.973], [6.861, 7.368, 18.195], [9.327, 5.313, 19.249], [5.496, 4.787, 19.234], [4.186, 4.114, 21.095], [4.185, 7.891, 22.482], [4.186, 7.753, 17.818], [0.243, 1.73, 14.574], [7.686, 2.644, 22.483], [9.341, 0.928, 15.709], [4.247, 9.581, 18.548], [4.186, 9.364, 21.096], [1.534, 6.131, 16.865], [2.365, 4.265, 17.223], [5.485, 6.045, 17.733], [9.437, 10.479, 21.382], [0.69, 9.365, 21.096], [2.436, 5.228, 21.382], [7.685, 4.115, 21.093], [4.199, 3.33, 17.117], [1.913, 9.053, 16.932], [1.464, 7.414, 14.709], [10.246, 8.043, 18.544], [8.819, 2.704, 18.528], [9.436, 1.347, 22.855], [0.685, 6.64, 20.898], [8.49, 5.012, 11.887], [8.464, 3.67, 13.546], [4.03, 5.724, 16.206], [10.417, 5.159, 11.239], [2.09, 2.757, 10.828], [0.186, 5.73, 14.961], [5.42, 1.715, 16.253], [5.727, 0.051, 14.06], [8.422, 8.112, 11.607], [3.164, 5.265, 13.31], [7.647, 8.171, 15.502], [9.645, 0.406, 19.372], [4.397, 2.422, 14.24], [0.85, 8.588, 13.08], [5.978, 2.078, 18.508], [4.67, 4.594, 14.42], [4.219, 8.318, 14.689], [9.708, 9.699, 14.714], [9.103, 3.92, 15.457]]}, "structure_after_r2SCAN": {"cell_angstrom": [10.5, 10.5, 28.0], "elements": "O O O O Si O O Si O O O Si O O Si O O Si O O O O O O O O O O Si O Si O Si O O Si O Si O O O O Si O Si O O Si O O Si Si Si O O Si O O O O O Si Si O Si Si O Si Si Si O O O O O O O O O O Hf Hf Hf Hf Hf O Hf O O Hf Hf O O O O O O O O Hf O O O Hf Hf O Hf O O Hf Hf O Hf O O Hf O O O O O O Hf O O Hf Hf Hf O O Hf Hf Hf O Hf O O O O O O O O O Mg O Mg Mg Lu Lu O Mg O O O O Lu O Lu O O O", "tags": "010000101011000010001100101101100111011101101010101010001111111000110110212121212221211122121222221122121221111222212111122112112111222211111221111111111111111111", "positions_angstrom": [[1.927, 1.31, 7.482], [6.262, 6.898, 11.66], [3.949, 4.829, 5.711], [0.362, 1.265, 5.361], [1.901, 1.433, 5.849], [4.692, 8.739, 5.227], [3.584, 6.672, 11.214], [2.369, 4.428, 5.841], [9.89, 9.382, 11.321], [0.579, 6.617, 7.285], [6.296, 4.522, 12.996], [2.419, 5.832, 11.995], [9.398, 4.539, 7.062], [5.057, 4.369, 7.912], [8.849, 8.543, 5.907], [2.846, 0.21, 5.335], [8.565, 9.802, 17.022], [0.757, 1.27, 8.599], [10.086, 7.746, 5.185], [2.122, 8.178, 5.706], [6.388, 4.741, 16.329], [-0.232, 3.96, 13.105], [7.41, 8.107, 5.274], [7.438, 3.297, 8.287], [5.291, 2.518, 9.647], [5.612, 6.641, 6.52], [5.018, 8.033, 9.527], [1.897, 8.979, 11.415], [5.364, 5.053, 6.481], [1.405, 3.773, 15.045], [3.32, 1.589, 13.001], [6.166, 9.104, 7.345], [8.04, 3.655, 6.81], [1.926, 2.402, 12.757], [10.178, 5.676, 9.215], [9.558, 7.382, 8.795], [9.86, 1.13, 7.794], [8.304, 8.629, 14.033], [3.77, 1.554, 11.392], [0.729, 2.617, 9.464], [2.357, 2.89, 5.287], [7.494, 9.398, 12.787], [4.859, 7.62, 11.094], [6.804, 4.389, 6.0], [0.742, 2.89, 13.847], [1.598, 4.3, 7.296], [3.072, 0.056, 13.484], [5.981, 8.136, 6.037], [6.307, 0.902, 11.525], [1.528, 5.65, 5.086], [5.117, 1.182, 10.476], [9.491, 1.085, 6.207], [6.067, 3.767, 9.024], [8.904, 10.156, 5.755], [3.611, 9.394, 7.533], [0.962, 7.053, 5.768], [1.876, 4.675, 11.013], [0.386, 8.196, 9.225], [8.353, 7.309, 9.803], [1.149, 0.109, 9.606], [6.27, 4.779, 10.24], [6.812, 0.388, 12.967], [4.315, 9.452, 13.539], [8.875, 8.168, 7.481], [4.966, 9.235, 8.424], [0.256, 5.11, 7.8], [4.729, 8.945, 12.051], [6.832, 5.323, 11.656], [3.306, 9.262, 5.933], [0.723, 9.273, 10.374], [5.014, 0.042, 9.378], [8.444, 2.309, 5.987], [2.007, 6.501, 22.56], [1.989, 5.217, 18.892], [2.003, 1.252, 22.562], [7.111, 1.166, 16.321], [5.505, 8.941, 22.618], [5.603, 10.073, 18.952], [3.752, 1.291, 20.608], [1.915, 10.318, 19.032], [9.006, 5.13, 21.088], [3.755, 2.544, 22.192], [0.256, 7.793, 22.19], [7.305, 0.747, 18.331], [7.254, 7.794, 22.19], [7.771, 1.482, 13.618], [0.154, 5.982, 18.407], [0.08, 1.02, 16.99], [7.254, 1.294, 20.607], [0.255, 2.543, 22.191], [-0.014, 2.178, 18.642], [2.006, 8.942, 22.622], [9.162, 7.484, 13.282], [0.257, 4.015, 20.802], [0.251, 1.292, 20.606], [2.006, 3.692, 22.62], [9.004, 6.498, 22.56], [7.252, 6.543, 20.605], [0.958, 6.526, 12.377], [0.259, 9.676, 17.96], [5.503, 6.5, 22.56], [9.005, 3.689, 22.613], [2.033, 2.629, 18.51], [2.007, 10.38, 21.093], [8.205, 7.798, 16.93], [5.505, 1.251, 22.562], [5.505, 5.13, 21.089], [0.038, 3.923, 17.506], [9.106, 6.024, 16.262], [2.71, 7.472, 15.927], [4.06, 2.893, 18.9], [7.255, 9.266, 20.802], [5.505, 10.38, 21.092], [9.006, 8.938, 22.613], [5.506, 3.692, 22.617], [8.274, 4.23, 17.012], [3.753, 6.541, 20.603], [3.946, 0.057, 16.701], [6.72, 7.175, 17.893], [8.922, 5.202, 18.918], [5.148, 4.669, 18.963], [3.755, 4.014, 20.803], [3.755, 7.792, 22.19], [4.049, 7.679, 17.61], [0.08, 1.516, 14.264], [7.256, 2.544, 22.191], [9.026, 1.043, 15.499], [3.727, 9.519, 18.27], [3.755, 9.264, 20.803], [1.246, 6.027, 16.563], [2.045, 4.157, 16.956], [5.235, 5.968, 17.523], [9.007, 10.38, 21.09], [0.259, 9.266, 20.804], [2.006, 5.129, 21.09], [7.255, 4.016, 20.801], [3.857, 3.211, 16.826], [1.827, 8.851, 17.059], [1.174, 7.651, 14.697], [9.946, 7.854, 18.125], [8.467, 2.538, 18.214], [9.005, 1.248, 22.563], [0.254, 6.541, 20.606], [8.406, 5.057, 11.796], [8.229, 3.536, 13.38], [3.758, 5.651, 16.082], [10.328, 5.127, 11.217], [2.101, 2.838, 10.722], [0.112, 5.852, 14.566], [5.068, 1.564, 16.02], [5.546, 0.006, 13.97], [8.334, 8.16, 11.426], [3.133, 5.317, 13.35], [7.333, 8.063, 15.146], [9.257, 0.262, 19.095], [4.259, 2.418, 14.022], [0.635, 8.79, 13.058], [5.614, 1.976, 18.252], [4.69, 4.535, 14.432], [3.97, 8.288, 14.546], [9.394, 9.722, 14.525], [8.72, 3.213, 15.378]]}, "run_times": ["melt and quench of 2 cells with the learned potential PET-MAD, 64 runs (162 atoms): 2,270 to 4,951 s each on 4 vCPUs (AMD EPYC, Intel Xeon).", "r²SCAN relaxation, 128 runs (162 atoms): 87 to 965 s each on 16 vCPUs (AMD EPYC, Intel Xeon).", "HSE06 single point, 4 runs (162 atoms): 624 to 1,263 s each on 16 vCPUs (AMD EPYC, Intel Xeon)."]}